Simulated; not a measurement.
{"material": "amorphous Sm₀.₆Lu₀.₄O₁.₀₉N₀.₂₇ on 4H-SiC", "family": "amorphous insulators on GaN and silicon carbide", "design": {"channel": "4H-SiC", "host": "Sm", "guest": "Lu", "share": 0.4, "nitrogen": 0.2}, "what": "one cell of amorphous Sm₀.₆Lu₀.₄O₁.₀₉N₀.₂₇", "formula": "Lu17Sm25N12O45", "method": "Quenched from the melt with the learned potential PET-MAD, which also gave the vibrations, and relaxed with its cell in r²SCAN (our DFT code). The gap with vibrations is from one snapshot, so its difference from the gap at rest is noisy. A gap is at Γ. It passes over one filled level for every 20 anions, and up to as many empty ones that are spread over fewer than ten atoms. The optical permittivity is from r²SCAN in VASP.", "check_against_measurements": {"summary": "Barriers for holes were compared with 18 photoemission values from three groups, mostly of simple oxides on GaN. A change of insulator within one group's values was 0.63 eV off, against 1.03 eV for predicting no change, but among the metal oxides alone it was hardly better than predicting no change. Barriers for electrons failed the same check (1.6 eV off, no better than no change), and oxynitrides, the interface's own dipole and the other properties are unchecked.", "properties": {"barrier for holes": {"bar": "missed, with an error in a change of 0.63 eV, where 0.5 was allowed and predicting no change gives 1.03", "least_change_taken_as_resolved": "0.65 eV"}}, "failed": {"barrier for electrons": "an error in a change of 1.63 eV, against a bar of 0.50 and 1.60 for predicting no change"}}, "known_limit": "Against 12 measured cases on GaN and SiC, ten of this method's conduction edges were within about 0.8 eV, as often high as low. MgO's was about 3 eV too low, and that of an oxide of Al and Ti 1.5 eV too high. So a change in the barrier for electrons between insulators was no better than predicting none. Where our DFT code holds a lanthanide's 4f shell in the core, it uses pslibrary's PAW files with an added f projector. That projector was set by agreement with VASP, so a repeat in VASP isn't wholly independent.", "caveats": ["The learned potential treated Sm as Y. DFT has Sm with its 4f shell in the core, so the edges leave out any 4f levels.", "By our own rule, a cell is partly crystallised if its cations' strongest Bragg peak is over half a perfect crystal's. Glassy ones have 0.15 to 0.4 of it, and some lie between.", "The hybrid's gaps of these glasses can miss those of real films by about 2 eV either way. Silica's is 9.9 eV against a measured 8.9 (Afanas'ev and Stesmans, 2000), and MgO's barriers on GaN are 2.3 eV for holes and 0.1 for electrons, against a measured 1.2 and 2.8 (Supardan and colleagues, 2019)."], "quench_ps": 13.8, "partly_crystallised": false, "density_g_cm3": 7.866, "optical_permittivity_zz": 4.378, "gap_ev": {"r2scan": 2.578, "hse06": 3.37, "dielectric_dependent_pbe0": 3.928, "dielectric_dependent_pbe0_with_vibrations": 3.916}, "cations": {"Lu": {"anions_around": 5.412, "median_bond_angstrom": 2.226}, "Sm": {"anions_around": 6.0, "median_bond_angstrom": 2.376}}, "largest_force_left_ev_angstrom": 0.044, "structure_from_learned_potential": {"lattice_angstrom": [[11.592, 0.0, 0.0], [0.0, 11.592, 0.0], [0.0, 0.0, 11.592]], "sites_fractional": [["Sm", 0.3606, 0.1906, 0.8857], ["Sm", 0.1408, 0.3811, 0.9681], ["O", 0.0273, 0.035, 0.7208], ["Lu", 0.1116, 0.2141, 0.6884], ["Lu", 0.2562, 0.0503, 0.1858], ["O", 0.1068, 0.9826, 0.0909], ["Sm", 0.319, 0.0168, 0.6382], ["Lu", 0.7317, 0.1281, 0.9045], ["O", 0.8919, 0.0999, 0.5097], ["O", 0.2687, 0.5751, 0.7735], ["Sm", 0.7308, 0.3105, 0.1499], ["N", 0.9209, 0.9356, 0.319], ["Sm", 0.9517, 0.0472, 0.1705], ["Lu", 0.842, 0.0308, 0.6774], ["O", 0.437, 0.5585, 0.5814], ["O", 0.8772, 0.841, 0.7005], ["O", 0.2569, 0.0381, 0.8346], ["Sm", 0.3434, 0.4056, 0.6837], ["O", 0.116, 0.861, 0.4847], ["O", 0.2384, 0.3927, 0.2849], ["Lu", 0.0492, 0.0309, 0.4353], ["Sm", 0.2704, 0.227, 0.4318], ["Sm", 0.3744, 0.8954, 0.8784], ["N", 0.1972, 0.6088, 0.0237], ["O", 0.9548, 0.3903, 0.4088], ["N", 0.6915, 0.4988, 0.7946], ["N", 0.4123, 0.6421, 0.3192], ["O", 0.8815, 0.2172, 0.2124], ["Lu", 0.3744, 0.7035, 0.6778], ["O", 0.4158, 0.8279, 0.5249], ["Sm", 0.0845, 0.0411, 0.9091], ["O", 0.6467, 0.7101, 0.618], ["Lu", 0.8711, 0.8542, 0.8977], ["O", 0.275, 0.1847, 0.0554], ["Lu", 0.0982, 0.6322, 0.8509], ["Sm", 0.3316, 0.5033, 0.4222], ["Sm", 0.8293, 0.6629, 0.6436], ["Sm", 0.7534, 0.9815, 0.4039], ["O", 0.9912, 0.4855, 0.8999], ["Lu", 0.6418, 0.6469, 0.8947], ["O", 0.3006, 0.2243, 0.7088], ["N", 0.805, 0.7002, 0.9644], ["Sm", 0.8262, 0.5317, 0.3617], ["Sm", 0.0024, 0.7665, 0.353], ["Lu", 0.5739, 0.379, 0.8968], ["Sm", 0.153, 0.5648, 0.2136], ["O", 0.3221, 0.895, 0.0522], ["O", 0.8947, 0.6708, 0.4701], ["O", 0.1664, 0.6057, 0.424], ["O", 0.3284, 0.9378, 0.3134], ["O", 0.9836, 0.3425, 0.6613], ["N", 0.7608, 0.4897, 0.1827], ["N", 0.7747, 0.199, 0.737], ["N", 0.0652, 0.8178, 0.8899], ["O", 0.1774, 0.1097, 0.5463], ["O", 0.3797, 0.1746, 0.2828], ["Sm", 0.6188, 0.4704, 0.6045], ["Lu", 0.363, 0.5758, 0.9418], ["O", 0.4778, 0.0048, 0.7458], ["O", 0.1974, 0.3831, 0.5565], ["Sm", 0.8453, 0.2847, 0.5408], ["O", 0.6781, 0.0005, 0.5851], ["N", 0.5455, 0.3522, 0.205], ["O", 0.8873, 0.0316, 0.9823], ["O", 0.6278, 0.0929, 0.3274], ["Sm", 0.8929, 0.5642, 0.0688], ["Sm", 0.8495, 0.383, 0.8053], ["O", 0.415, 0.3447, 0.4792], ["O", 0.658, 0.2899, 0.5228], ["Sm", 0.5796, 0.1698, 0.6629], ["O", 0.7213, 0.9571, 0.8239], ["O", 0.5532, 0.1868, 0.8942], ["O", 0.5185, 0.3471, 0.7191], ["O", 0.8134, 0.4777, 0.5799], ["O", 0.6414, 0.5501, 0.4028], ["O", 0.1588, 0.7595, 0.2386], ["O", 0.0287, 0.6426, 0.6782], ["Lu", 0.0334, 0.3024, 0.2676], ["Sm", 0.5419, 0.2532, 0.3735], ["O", 0.967, 0.6162, 0.2368], ["N", 0.3542, 0.3869, 0.9317], ["Sm", 0.0503, 0.4993, 0.5473], ["N", 0.1169, 0.137, 0.2963], ["Lu", 0.6072, 0.876, 0.7033], ["O", 0.6201, 0.8526, 0.3766], ["Lu", 0.4842, 0.9803, 0.3873], ["Lu", 0.5495, 0.7048, 0.449], ["Sm", 0.0723, 0.8419, 0.679], ["Lu", 0.1676, 0.8063, 0.0619], ["N", 0.4817, 0.7403, 0.8256], ["O", 0.056, 0.4148, 0.1271], ["O", 0.09, 0.2315, 0.8722], ["O", 0.2623, 0.8428, 0.7138], ["Lu", 0.2799, 0.7777, 0.3787], ["O", 0.7495, 0.3107, 0.9641], ["O", 0.44, 0.1067, 0.5158], ["Sm", 0.3636, 0.317, 0.1554], ["Sm", 0.5717, 0.5411, 0.2098], ["O", 0.5385, 0.549, 0.0109]]}, "structure_after_r2scan": {"lattice_angstrom": [[11.565, 0.307, 0.076], [0.307, 11.858, -0.259], [0.076, -0.259, 11.747]], "sites_fractional": [["Sm", 0.3676, 0.1859, 0.8646], ["Sm", 0.1393, 0.3675, 0.9488], ["O", 0.015, 0.0324, 0.7361], ["Lu", 0.0999, 0.1932, 0.7037], ["Lu", 0.2492, 0.0479, 0.1811], ["O", 0.0899, 0.989, 0.1071], ["Sm", 0.3214, 0.9787, 0.6095], ["Lu", 0.7111, 0.1267, 0.9216], ["O", 0.9031, 0.0923, 0.5219], ["O", 0.2787, 0.5784, 0.78], ["Sm", 0.7507, 0.3274, 0.1473], ["N", 0.9385, 0.9352, 0.3285], ["Sm", 0.9303, 0.06, 0.1947], ["Lu", 0.8385, 0.0362, 0.6832], ["O", 0.4415, 0.5501, 0.5797], ["O", 0.8683, 0.8492, 0.7125], ["O", 0.2366, 0.056, 0.8044], ["Sm", 0.3457, 0.408, 0.6832], ["O", 0.1387, 0.8704, 0.4988], ["O", 0.2511, 0.3785, 0.2699], ["Lu", 0.0632, 0.0302, 0.4398], ["Sm", 0.2852, 0.2157, 0.4282], ["Sm", 0.3608, 0.9044, 0.8792], ["N", 0.1856, 0.6196, 0.0201], ["O", 0.9888, 0.4156, 0.3905], ["N", 0.6713, 0.4784, 0.78], ["N", 0.4176, 0.6419, 0.3216], ["O", 0.8821, 0.2445, 0.2682], ["Lu", 0.3897, 0.6971, 0.6858], ["O", 0.4025, 0.8073, 0.5334], ["Sm", 0.0713, 0.0544, 0.9273], ["O", 0.6351, 0.7127, 0.6232], ["Lu", 0.859, 0.8583, 0.9031], ["O", 0.2519, 0.1745, 0.0384], ["Lu", 0.0964, 0.6352, 0.8511], ["Sm", 0.3466, 0.4925, 0.412], ["Sm", 0.8286, 0.6723, 0.6459], ["Sm", 0.7601, 0.9353, 0.419], ["O", 0.9966, 0.4897, 0.882], ["Lu", 0.6355, 0.6378, 0.8805], ["O", 0.2294, 0.2943, 0.7728], ["N", 0.8016, 0.6959, 0.9318], ["Sm", 0.835, 0.5523, 0.3561], ["Sm", 0.0162, 0.7653, 0.3709], ["Lu", 0.5689, 0.3737, 0.9018], ["Sm", 0.1575, 0.5625, 0.2076], ["O", 0.3028, 0.9008, 0.0565], ["O", 0.8502, 0.7238, 0.4614], ["O", 0.1727, 0.6063, 0.4217], ["O", 0.3193, 0.9394, 0.3167], ["O", 0.984, 0.3205, 0.6368], ["N", 0.7672, 0.5078, 0.1727], ["N", 0.7478, 0.1868, 0.7527], ["N", 0.0564, 0.8238, 0.8985], ["O", 0.1884, 0.1137, 0.5539], ["O", 0.4067, 0.1505, 0.2648], ["Sm", 0.6318, 0.4695, 0.5841], ["Lu", 0.355, 0.5705, 0.9497], ["O", 0.4685, 0.0158, 0.7449], ["O", 0.222, 0.3833, 0.5384], ["Sm", 0.8747, 0.2782, 0.4825], ["O", 0.6814, 0.9858, 0.5949], ["N", 0.5586, 0.3635, 0.2089], ["O", 0.8663, 0.0405, 0.0037], ["O", 0.6577, 0.0727, 0.33], ["Sm", 0.9009, 0.5747, 0.056], ["Sm", 0.8493, 0.3554, 0.7994], ["O", 0.4438, 0.3278, 0.4859], ["O", 0.6844, 0.2885, 0.5122], ["Sm", 0.5864, 0.1643, 0.6306], ["O", 0.7067, 0.9601, 0.8454], ["O", 0.5365, 0.197, 0.9734], ["O", 0.4867, 0.2912, 0.748], ["O", 0.833, 0.4928, 0.5544], ["O", 0.6443, 0.5534, 0.4012], ["O", 0.1663, 0.7571, 0.2399], ["O", 0.0326, 0.6511, 0.6732], ["Lu", 0.0628, 0.3113, 0.2577], ["Sm", 0.5692, 0.2467, 0.3572], ["O", 0.9692, 0.6328, 0.2325], ["N", 0.3605, 0.3918, 0.956], ["Sm", 0.062, 0.4903, 0.5519], ["N", 0.1233, 0.1428, 0.3082], ["Lu", 0.6069, 0.8805, 0.7225], ["O", 0.6037, 0.8438, 0.3614], ["Lu", 0.4888, 0.9908, 0.3443], ["Lu", 0.5494, 0.7084, 0.4515], ["Sm", 0.0725, 0.8466, 0.6941], ["Lu", 0.1524, 0.811, 0.0698], ["N", 0.491, 0.7586, 0.8266], ["O", 0.0483, 0.4173, 0.1171], ["O", 0.0206, 0.2353, 0.8775], ["O", 0.2664, 0.8309, 0.7277], ["Lu", 0.2878, 0.7758, 0.3761], ["O", 0.7461, 0.3134, 0.9611], ["O", 0.4416, 0.0853, 0.4977], ["Sm", 0.3911, 0.2939, 0.1273], ["Sm", 0.5696, 0.5547, 0.2013], ["O", 0.539, 0.5525, 0.0016]]}, "run_times": ["r²SCAN and HSE06 on the channel's crystal in our DFT code (8 atoms): 8 s on 16 vCPUs (Intel Xeon).", "melt, quench and vibrations of the glass with PET-MAD, 6 runs (99 atoms): 1,732 to 2,058 s each on 4 vCPUs (AMD EPYC).", "r²SCAN relaxation of the glass in our DFT code, 6 runs (99 atoms): 402 to 1,537 s each on 16 vCPUs (Intel Xeon).", "levels of the glass in our DFT code, once with HSE06 and twice with dielectric-dependent PBE0, 6 runs (99 atoms): 718 to 1,061 s each on 16 vCPUs (Intel Xeon).", "melt and quench of the insulator on the channel with PET-MAD, 10 runs (273 atoms): 756 to 3,607 s each on 16 vCPUs (AMD EPYC, Intel Xeon).", "r²SCAN relaxation of the stack in our DFT code, 10 runs (369 atoms): 290 to 799 s each on 16 vCPUs (Intel Xeon)."]}